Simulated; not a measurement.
{"formula": "Mn3AuN", "space_group": "Pm-3m", "property": "surface energy and work function", "of": {"face": "(1 1 1)", "terminations": ["Mn3Au, with N at 1.16 Å beneath it as cut", "N, with Mn3Au at 1.16 Å beneath it as cut"]}, "method": {"name": "r²SCAN on a slab", "program": "dft", "known_error": "In our r²SCAN tests on four faces of Fe and Ni, work functions were 0.25 to 1.0 eV too low, and Fe's mean surface energy matched measurement; other magnets' are untested."}, "notes": ["The slab was started in the crystal's magnetic order, and no other was tried at the face.", "The surface stress is rough: in our test on one face of a metal, it went from 0.8 to 1.9 N/m with the mesh and the thickness.", "The moments are sizes, for each element's outermost atoms, however deep those lie. Each is within a sphere whose radius is about 0.4 of its atom's shortest bond, so a change in that bond at the face changes the value by that alone.", "The cut breaks 21.5 Mn–Au (2.84 Å), 21.5 Mn–Mn (2.84 Å) and 10.7 Mn–N (2.01 Å) bonds per nm², for the two new faces together.", "The slab's two sides differ, so its energy and stress are their means, and any pair of numbers is in the order of the terminations.", "The slab is bare and stoichiometric. A learned potential (PET-OMat) chose its cut and starting positions, from which r²SCAN relaxed it, with its middle held. A reconstruction may have been missed, and no other thickness was tried.", "The values leave out spin–orbit coupling.", "The remaining notes are on the crystal's structure and ground state.", "r²SCAN can give a metal moments that are too large, or that the real one lacks, and can choose the wrong order.", "r²SCAN's large moments on Mn made several metals' volumes over 5% too large in our tests."], "caution": "The crystal's structure or ground state is in some doubt; see the notes after the results.", "values": {"mean_surface_energy_J_per_m2": 1.87, "work_function_eV": [4.49, 4.88], "mean_tensile_surface_stress_averaged_over_directions_N_per_m": 0.0, "outer_atoms_move_out_from_slab_middle_A": [{"Mn": 0.0, "Au": -0.08}, {"N": -0.19}], "moment_within_spheres_of_topmost_atoms_μB": [{"Mn": 3.6}, {"Mn": 3.11}], "their_moment_within_spheres_in_the_crystal_μB": [{"Mn": 3.29}, {"Mn": 3.29}]}, "structure": {"cell": {"a": 4.017}, "sites": [["Mn", "3c", 0, 0.5, 0.5], ["Au", "1a", 0, 0, 0], ["N", "1b", 0.5, 0.5, 0.5]], "relaxed_in": "r²SCAN", "starting_structure": "a calculated one from the Materials Cloud three-dimensional crystals database, as copied in the data set Massive Atomic Diversity", "slab": {"atoms": 25, "thickness_A": 11.6, "surface_cell": {"a": 5.68, "b": 5.68, "gamma": 60.0}}}, "ground_state": {"method": "r²SCAN", "program": "dft", "energy_above_hull_meV_per_atom": 0, "magnetic_order": "ferromagnetic", "kind_of_order_is_decided_in_this_method": false}, "notes_on_the_results": {"notes": ["Another cut of this face gives 1.86 J/m².", "The remaining notes are on the crystal's structure and ground state.", "The magnetic order is undecided, since the lowest states are too close to rank with confidence."]}, "run_times": {"this_property": ["The learned potential PET-OMat, first guess at the structure, which DFT may not use (5 atoms): 11 s on 4 vCPUs (Intel Xeon).", "The learned potential PET-OMat, screening and relaxations of candidate slabs, 3 runs (at most 96 atoms): from 20 s (1 face) to 1.9 min (7 faces) on 16 vCPUs, summing to 2.7 min.", "r²SCAN relaxation in a fixed cell, 5 runs (spin-polarised, cell with vacuum): from 31 s (25 atoms, 49 k-points, 6 steps) to 2.1 min (40 atoms, 35 k-points, 5 steps) on 16 vCPUs, summing to 6.1 min.", "r²SCAN single point, 7 runs (spin-polarised): from 31 s (25 atoms, 100 k-points, cell with vacuum) to 8.2 min (50 atoms, 60 k-points, cell with vacuum) on 16 vCPUs, summing to 18 min.", "r²SCAN single point, 3 runs (5 atoms, spin-polarised): from 49 s (3,332 k-points) to 2.1 min (3,220 k-points) on 4 vCPUs (Intel Xeon), summing to 4.8 min.", "Together these used 7.5 vCPU-hours.", "These runs were for 5 cuts of its faces together."]}}